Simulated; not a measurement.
{"formula": "RbK2Gd(AsO4)2", "space_group": "P-3m1", "property": "relaxed structure and formation energy", "method": {"name": "r²SCAN", "program": "dft", "known_error": "On oxides and halides in our tests, it missed measured formation enthalpies by 0.07 eV per atom and volumes by 1% on average. Its competing phases and elements may have used any of our builds. Put on one zero, their energies agreed within 0.13 meV per atom in nine of ten, but about one magnetic run in fifty ended in another state."}, "notes": ["A learned potential took the relaxation's first steps, and DFT finished it. No distortion of lower symmetry was looked for, except any that an order of spins or orbitals brings, so the crystal may be unstable against one.", "The hull is built from a list of measured and predicted phases of these elements, in the same method. Most of those were relaxed by a learned potential and then loosely by DFT, which in a few left the potential's cell as it was.", "A label such as O1 counts that element's sites, in the structure's order.", "Our list of phases has no other structure of this formula, so none was compared.", "The gap in r²SCAN is typically 20 to 30% too narrow, by our tests.", "r²SCAN can choose the wrong magnetic order, or give one to a crystal that really has none."], "caution": "Some of these results are doubtful; see the notes after them.", "structure": {"cell": {"a": 5.909, "c": 7.663}, "sites": [["Rb", "1a", 0, 0, 0], ["K", "2d", "1/3", "2/3", 0.3064], ["Gd", "1b", 0, 0, 0.5], ["As", "2d", "1/3", "2/3", 0.7601], ["O", "2d", "1/3", "2/3", 0.9749], ["O", "6i", 0.1795, 0.8205, 0.6743]], "relaxed_in": "r²SCAN", "before_relaxation": {"source": "a calculated one from the Open Quantum Materials Database", "space_group": "P-3m1", "cell": {"a": 5.898, "c": 7.618}, "sites": [["Rb", "1a", 0, 0, 0], ["K", "2d", "1/3", "2/3", 0.3115], ["Gd", "1b", 0, 0, 0.5], ["As", "2d", "1/3", "2/3", 0.765], ["O", "2d", "1/3", "2/3", 0.9844], ["O", "6i", 0.1774, 0.8226, 0.6762]]}}, "values": {"formation_energy_eV_per_atom": -2.198, "energy_above_hull_meV_per_atom": 6, "cohesive_energy_eV_per_atom": 4.69, "band_gap_eV": 4.61, "gap_is_direct": false, "least_direct_gap_eV": 4.73, "density_g_per_cm3": 4.29, "volume_Å3_per_atom": 16.55, "magnetic_order": "ferromagnetic", "kind_of_order_is_decided_in_this_method": false, "net_moment_μB_per_formula_unit": 7.0, "dimensions_of_bonding": 3, "is_polar": false, "nearest_neighbours_Å": {"As–O": 1.65, "Gd–O": 2.27, "K–O": 2.54, "Rb–O": 3.1}, "neighbours": {"Rb": "12 O (6 at 3.10 and 6 at 3.42 Å)", "K": "10 O (1 at 2.54, 6 at 2.96 and 3 at 3.23 Å)", "Gd": "6 O at 2.27 Å [GdO₆ octahedron]", "As": "4 O (1 at 1.65 and 3 at 1.71 Å) [AsO₄ tetrahedron, angles 106 to 113°]", "O1": "1 As at 1.65 Å, 1 K at 2.54 Å and 3 Rb at 3.42 Å", "O2": "1 As at 1.71 Å, 1 Gd at 2.27 Å, 3 K (2 at 2.96 and 1 at 3.23 Å) and 1 Rb at 3.10 Å"}, "shortest_distances_of_other_pairs_Å": {"K–As": 3.45, "K–Gd": 3.72, "Rb–Gd": 3.83}, "lowest_mixture_of_other_formulas": [{"formula": "K3Gd(AsO4)2", "space_group": "P2_1/m", "share_of_atoms": 0.667, "formation_energy_eV_per_atom": -2.21, "structure_is_by_analogy": true}, {"formula": "Rb3Gd(AsO4)2", "space_group": "P2_1/m", "share_of_atoms": 0.333, "formation_energy_eV_per_atom": -2.193, "structure_is_by_analogy": true}], "energy_above_that_mixture_meV_per_atom": 6}, "notes_on_the_results": {"notes": ["Another state ties with parallel spins, which are shown by convention.", "The lowest orders that were compared lie within 1 meV per magnetic atom of each other, so in this method the crystal would order only below about 10 K, if at all, unless other pairs of spins couple more strongly.", "Through its 6 O, Gd shares corners with 6 As. Through its 4 O, As shares corners with 3 Gd. That count leaves out Rb and K.", "The formation energy is relative to bcc Rb, bcc K, ferromagnetic hcp Gd, black As (not its usual form) and O₂ molecules.", "The magnetic order is undecided, since the lowest states are too close to rank with confidence.", "The gap depends on the order: in r²SCAN and on the same k-points, another state, with opposed spins and no net moment, has a gap that is 0.08 eV wider.", "The band gap is indirect, from K to Γ. Both edges of the gap belong to the majority spin. The least direct gap within one spin lies at Γ."]}, "run_times": {"relaxation_and_ground_state": ["The learned potential PET-OMat, first guess at the structure, which DFT may not use (14 atoms): 11 s on 4 vCPUs (AMD EPYC).", "r²SCAN single point, 5 runs (spin-polarised): from 10 s (14 atoms, 36 k-points, light settings) to 25 s (28 atoms, 24 k-points, light settings) on 4 vCPUs (Intel Xeon), summing to 84 s.", "r²SCAN single point, 4 runs (spin-polarised): from 6 s (14 atoms, 288 k-points) to 2.5 min (28 atoms, 144 k-points) on 16 vCPUs, summing to 2.9 min.", "r²SCAN relaxation (14 atoms, 48 k-points, spin-polarised, 6 steps): 8 s on 16 vCPUs (AMD EPYC).", "r²SCAN single point with band energies, 2 runs (14 atoms, 288 k-points, spin-polarised): 8 s (bands at 7 k-points) and 17 s (bands at 39 k-points) on 16 vCPUs.", "Together these used 62 vCPU-minutes."]}}